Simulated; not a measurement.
{"formula": "Sr5Sn3", "space_group": "I4/mcm", "property": "relaxed structure and formation energy", "method": {"name": "r²SCAN", "program": "dft", "known_error": "On alloys and other crystals with few anions or none in our tests, it missed measured formation enthalpies by 0.05 eV per atom and volumes by 1.5% on average. Its competing phases and elements may have used one too. Put on one zero, their energies agreed within 0.13 meV per atom in nine of ten, but about one magnetic run in fifty ended in another state."}, "notes": ["The hull is built from a list of measured and predicted phases of these elements, in the same method. Most of those were relaxed by a learned potential and then loosely by DFT, which in a few left the potential's cell as it was.", "A label such as Sr1 counts that element's sites, in the structure's order.", "r²SCAN puts grey tin, the reference for Sn, about 0.1 eV per atom too far below white tin, the metal (against the real difference in Mehl et al., arXiv:2010.07168). So a metal's formation energy can be about 0.1 eV too high for each Sn atom, as our fit to measured intermetallics also finds, with a wide scatter. That changes its energy above the hull only where elemental Sn is a competing phase."], "caution": "Some of these results are doubtful; see the notes after them.", "values": {"formation_energy_eV_per_atom": -0.759, "energy_above_hull_meV_per_atom": 4, "cohesive_energy_eV_per_atom": 3.1, "band_gap_eV": 0.0, "states_at_fermi_level_per_eV_per_atom": 0.17, "unenhanced_sommerfeld_coefficient_mJ_per_K2_per_mol_of_atoms": 0.41, "density_g_per_cm3": 4.33, "volume_Å3_per_atom": 38.07, "magnetic_order": "none", "formation_energy_with_spin_orbit_eV_per_atom": -0.761, "band_gap_with_spin_orbit_eV": 0.0, "states_at_fermi_level_with_spin_orbit_per_eV_per_atom": null, "dimensions_of_bonding": 3, "is_polar": false, "nearest_neighbours_Å": {"Sn–Sn": 2.92, "Sr–Sn": 3.37}, "neighbours": {"Sr1": "6 Sn (4 at 3.43 and 2 at 4.11 Å) and 8 Sr at 3.91 Å", "Sr2": "5 Sn (1 at 3.37, 2 at 3.49 and 2 at 3.64 Å) and 9 Sr at 3.91 to 4.61 Å", "Sn1": "10 Sr (8 at 3.64 and 2 at 4.11 Å)", "Sn2": "1 Sn at 2.92 Å and 8 Sr (2 at 3.37, 2 at 3.43 and 4 at 3.49 Å)"}, "lowest_mixture_of_other_formulas": [{"formula": "Sr2Sn", "space_group": "Pnma", "share_of_atoms": 0.75, "formation_energy_eV_per_atom": -0.753, "structure_is_from": "the Materials Project"}, {"formula": "SrSn", "space_group": "Cmcm", "share_of_atoms": 0.25, "formation_energy_eV_per_atom": -0.795, "structure_is_from": "the Materials Project"}], "energy_above_that_mixture_meV_per_atom": 4}, "measured": ["Measured at an unlisted temperature: a = 8.540 Å and c = 16.060 Å (Zeitschrift für Naturforschung B 32, 1097, 1977; COD 7221339). The relaxed volume is 4.0% larger. In the measured cell, the relaxed fractional coordinates put every atom within 0.23 Å of its measured place.", "Measured: volume 36.60 Å³/atom (diffraction)."], "structure": {"cell": {"a": 8.608, "c": 16.438}, "sites": [["Sr", "4c", 0, 0, 0], ["Sr", "16l", 0.1787, 0.6787, 0.1401], ["Sn", "4a", 0, 0, 0.25], ["Sn", "8h", 0.3803, 0.8803, 0]], "relaxed_in": "r²SCAN", "before_relaxation": {"source": "a measured one from the Crystallography Open Database", "space_group": "I4/mcm", "cell": {"a": 8.54, "c": 16.06}, "sites": [["Sr", "4c", 0, 0, 0], ["Sr", "16l", 0.1661, 0.6661, 0.1503], ["Sn", "4a", 0, 0, 0.25], ["Sn", "8h", 0.3801, 0.8801, 0]]}}, "notes_on_the_results": {"notes": ["DFT reaches this structure both by itself and after a learned potential has taken the relaxation's first steps. No distortion of lower symmetry was looked for, except any that an order of spins or orbitals brings, so the crystal may be unstable against one.", "The values with spin–orbit coupling rest on a further run, with no atom moved. All the others leave it out. The states vary steeply with energy near the Fermi level, so their average can be far from the density at that level itself.", "The states at the Fermi level are averaged over about 0.1 eV. Its bands overlap so little that this average may be what gives it most of them, so they and the Sommerfeld coefficient are only rough.", "The formation energy is relative to fcc Sr (ferromagnetic in r²SCAN, unlike the real metal; the moments lower it by about 8 meV per atom) and grey Sn.", "Learned potentials relaxed some other structures of this formula and put them higher, and DFT didn't calculate them. The nearest is in space group P6_3/mcm, and is estimated to lie about 65 meV per atom higher.", "The relaxed crystal is itself among the listed phases, one from the Materials Project, and the Materials Project or the COD lists a sample in its space group.", "No moments survive from a start with parallel spins.", "It has no gap, as the valence and conduction bands overlap, by at least 0.10 eV.", "With spin–orbit coupling it has no gap, as the valence and conduction bands overlap by at least 0.08 eV. Without it there is none, as they overlap by at least 0.10 eV. The two overlaps come from different k-points, so a change in them needn't all be the coupling's.", "Its bands, in r²SCAN, touch or overlap only slightly, and that functional can close a real gap."]}, "run_times": {"relaxation_and_ground_state": ["r²SCAN single point, 3 runs (16 atoms): from 12 s (75 k-points, light settings) to 24 s (16 k-points, spin-polarised) on 4 vCPUs (AMD EPYC), summing to 59 s.", "r²SCAN single point (16 atoms, 75 k-points, spin-polarised, light settings): 8 s on 16 vCPUs (AMD EPYC).", "r²SCAN relaxation, 4 runs (16 atoms): from 8 s (147 k-points, 2 steps) to 20 s (32 k-points, spin-polarised, 6 steps) on 16 vCPUs (AMD EPYC), summing to 62 s.", "r²SCAN single point with band energies, 2 runs (16 atoms, 75 k-points): 17 s (bands at 61 k-points) and 32 s (bands at 154 k-points) on 16 vCPUs (AMD EPYC).", "r²SCAN single point with band energies, 2 runs (16 atoms, 75 k-points): 15 s (bands at 7 k-points) and 16 s (bands at 6 k-points) on 4 vCPUs (AMD EPYC).", "r²SCAN single point with density of states (16 atoms, 32 k-points, 256-point k-mesh for the density of states): 10 s on 16 vCPUs (AMD EPYC).", "r²SCAN+SOC single point with density of states (16 atoms, 32 k-points, 256-point k-mesh for the density of states): 31 s on 16 vCPUs (AMD EPYC).", "r²SCAN+SOC single point with band energies (16 atoms, 32 k-points, bands at 10 k-points): 24 s on 16 vCPUs (AMD EPYC).", "Together these used 55 vCPU-minutes."]}}